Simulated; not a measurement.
{"formula": "SrV3O8", "space_group": "C2/m", "property": "a calculation that gave no result", "of": {"calculation": "magnetocrystalline anisotropy", "settings": {"functional": "r2SCAN", "self-consistent": false}}, "method": {"name": "magnetocrystalline anisotropy, for the crystal as relaxed in r²SCAN+U (U = 1 eV on V)", "program": "dft"}, "notes": ["The remaining notes are on the crystal's structure and ground state.", "r²SCAN+U can choose the wrong magnetic order, or give one to a crystal that really has none.", "A U can give moments to a compound with one d electron that really has none, as it does the metal SrVO₃, and VO₂, whose ions really pair."], "caution": "The crystal's structure or ground state is in some doubt; see the notes after the results.", "structure": {"cell": {"a": 8.429, "b": 5.587, "c": 7.197, "beta": 93.03}, "sites": [["Sr", "2a", 0, 0, 0], ["V", "2c", 0, 0, 0.5], ["V", "4i", 0.3689, 0, 0.7169], ["O", "4i", 0.2158, 0, 0.5473], ["O", "4i", 0.3, 0, 0.927], ["O", "8j", -0.0198, 0.2412, 0.697]], "relaxed_in": "r²SCAN+U (U = 1 eV on V)", "starting_structure": "a calculated one from the Open Quantum Materials Database"}, "ground_state": {"method": "r²SCAN+U", "program": "dft", "energy_above_hull_meV_per_atom": 10, "magnetic_order": "ferromagnetic", "kind_of_order_is_decided_in_this_method": false}, "notes_on_the_results": {"notes": ["The anisotropy is not settled, since second variation couldn't be solved, and self-consistent runs alone aren't made for an order of so low a symmetry. The finest k-mesh has 108 points, with a smearing of 0.05 eV.", "The remaining notes are on the crystal's structure and ground state.", "The magnetic order is undecided, since the lowest states are too close to rank with confidence.", "The gap depends on the order: in r²SCAN+U and on the same k-points, another state, with opposed spins and no net moment, has a gap that is 0.17 eV wider."]}, "run_times": {"this_calculation": ["r²SCAN single point with force-theorem magnetic anisotropy, stopped by an error (12 atoms, 108 k-points, spin-polarised): 20 s on 16 vCPUs (AMD EPYC).", "r²SCAN single point (12 atoms, 108 k-points, spin-polarised): 60 s on 4 vCPUs (Intel Xeon).", "pymatgen, Ewald sums of magnetic dipoles: 1 s on 4 vCPUs (Intel Xeon).", "Together these used 9.4 vCPU-minutes."]}}